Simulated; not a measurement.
{"formula": "TeO3", "space_group": "C2/m", "property": "band gap", "method": {"name": "HSE06, without phonons or spin–orbit coupling, but for the values that name the coupling", "program": "dft", "known_error": "In our tests on 150 semiconductors to which it gave 1 to 4 eV, HSE06 missed the measured gap by 0.3 eV on average, and was up to about 1 eV too narrow in ionic ones."}, "notes": ["HSE06's band edges were sought on its k-mesh, at points where the ground state's bands lie at or near their edges, and where its own levels pointed to a narrower gap. So a place that symmetry doesn't fix is usually taken from those bands, and is only rough.", "The change that spin–orbit coupling makes to the gap is from HSE06 made self-consistent with it.", "Coordinates of k are in the reciprocal axes of the conventional cell."], "caution": "The crystal's structure or ground state is in some doubt; see the notes after the results.", "values": {"band_gap_eV": 3.93, "gap_type": "indirect", "valence_top_at": "near k = (0.31, 1, −0.34)", "conduction_bottom_at": "Γ", "least_direct_gap_eV": 4.13, "least_direct_gap_at": "Γ", "band_gap_with_spin_orbit_eV": 3.94, "least_direct_gap_with_spin_orbit_eV": 4.14}, "measured": ["Measured on TeO3 (VF3-type rhombohedral (phase I, beta-TeO3), R-3c): band gap 3.25 eV (powder)."], "structure": {"cell": {"a": 5.166, "b": 8.939, "c": 4.975, "beta": 109.62}, "sites": [["Te", "4g", 0, 0.1664, 0], ["O", "4i", 0.1961, 0, 0.2314], ["O", "8j", 0.2375, 0.1885, 0.7707]], "relaxed_in": "r²SCAN+rVV10", "starting_structure": "a calculated one from the Alexandria database"}, "ground_state": {"method": "r²SCAN+rVV10", "program": "dft", "energy_above_hull_meV_per_atom": 72, "band_gap_eV": 2.83, "band_gap_with_spin_orbit_eV": 2.83, "magnetic_order": "none"}, "notes_on_the_results": {"notes": ["The remaining notes are on the crystal's structure and ground state.", "The crystal lies 72 meV per atom above another structure of this formula, a measured one (COD 7035629) in space group R-3c, whose strongest bonds, judged by their lengths, form a three-dimensional network."]}, "run_times": {"this_property": ["HSE06 single point with band energies, 2 runs (8 atoms): 8 s (36 k-points, bands at 1 k-point) and 16 s (100 k-points, bands at 2 k-points) on 16 vCPUs (AMD EPYC).", "HSE06+SOC single point with band energies (8 atoms, 36 k-points, bands at 1 k-point): 39 s on 16 vCPUs (AMD EPYC).", "Together these used 17 vCPU-minutes."]}}